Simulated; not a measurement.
{"formula": "Y3As2P", "space_group": "P-3m1", "property": "orbital make-up of the electronic states", "method": {"name": "r²SCAN, with Löwdin's projections of the states", "program": "our DFT code", "known_error": "In our tests on 61 crystals, our DFT code and VASP agreed within 0.05 eV on a centre and 1 point on a share nine times in ten, but another choice of orbitals often changes a share by 10 to 60% of itself, and typically moves a centre by 0.1 eV, or by 0.3 for an early metal's d and 0.7 for a metal's p."}, "notes": ["Our DFT code projects the states on free atoms' orbitals, made orthogonal by Löwdin's method, and our own script averages over energy, so counts and shares are approximate.", "A shell's centre is the mean energy of the middle 80% of its filled states, over all its element's atoms, and its marks are the means around their 10% and 90% points. Its count includes its share of the bonds, so a formally empty shell has one too.", "Energies are from the Fermi level, and states are counted down to −17 eV. A shell may have gaps between its marks, so its centre is a mean and needn't be a level. Weight in a distant band can pull a mark far out, and the centre too.", "Densities of states are of both spins, and are converged to about 5%, except beside narrow peaks and in dips. Those at the Fermi level are averaged over about 0.1 eV, so beside a steep edge they take in its tail.", "The rest of the states lies in shells that aren't named, such as most elements' outer s, or in no orbital, as between the atoms. Most metals' empty p shells aren't projected on, so their neighbours' counts and shares take in part of that weight.", "The d shell of Y is wide enough to take in part of the neighbours' states, so its weight in the filled states and at the Fermi level can be too high."], "values": {"filled_shells": {"Y 4d": {"electrons_per_atom": 1.9, "centre_eV": null, "lower_mark_eV": null, "upper_mark_eV": -1.3}, "As 4s": {"electrons_per_atom": 1.5, "centre_eV": -10.3, "lower_mark_eV": -10.7, "upper_mark_eV": -9.7}, "As 4p": {"electrons_per_atom": 4.0, "centre_eV": -2.19, "lower_mark_eV": -3.5, "upper_mark_eV": -1.1}, "P 3p": {"electrons_per_atom": 4.0, "centre_eV": -2.37, "lower_mark_eV": -3.6, "upper_mark_eV": -1.3}}, "states_at_the_fermi_level_per_eV_per_atom": 0.077, "mean_states_per_eV_per_atom_in_ranges_from_the_fermi_level": {"−1.5 to 0 eV": 0.35, "−0.3 to 0 eV": 0.068, "0 to 0.3 eV": 0.074, "0 to 1.5 eV": 0.17}, "shares_at_the_fermi_level_percent": {"Y 4d": 52, "As 4p": 33, "P 3p": 13, "the rest": 2}, "states_at_the_fermi_level_per_eV_per_atom_of_its_element": {"Y 4d": 0.08, "As 4s": 0.0, "As 4p": 0.076, "P 3p": 0.06}}, "structure": {"cell": {"a": 4.084, "c": 10.012}, "sites": [["Y", "1a", 0, 0, 0], ["Y", "2d", "1/3", "2/3", 0.3384], ["As", "2d", "1/3", "2/3", 0.8311], ["P", "1b", 0, 0, 0.5]], "relaxed_in": "r²SCAN", "starting_structure": "a calculated one from the Open Quantum Materials Database"}, "ground_state": {"method": "r²SCAN", "program": "our DFT code", "energy_above_hull_meV_per_atom": 3, "magnetic_order": "none"}, "notes_on_the_results": {"notes": ["Part of Y 4d lies far down, among the s bands, which pull its lower mark down to −9.0 eV, and can pull its centre too, which comes out at −2.82 eV, so neither is given as a value.", "Within 1.5 eV of the Fermi level the density of states, per eV and atom and averaged over about 0.1 eV, is highest (0.96) at the lower end of that range. Within 1.5 eV of the Fermi level it is lowest (0.067) at −0.10 eV."]}, "run_times": {"this_property": ["Our DFT code, r²SCAN single point with density of states (6 atoms, 400 k-points, 2,527-point k-mesh for the density of states): 11 s on 16 vCPUs (AMD EPYC)."]}}